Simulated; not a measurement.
{"formula": "LaY2MgO", "space_group": "P4/mmm", "property": "optical response and colour of a metal", "method": {"name": "r²SCAN", "program": "dft", "known_error": "In our tests on 21 metals, its reflectance near 633 nm missed the measured one by 4 percentage points in the median, but by 19 to 28 in copper, TiN and AuAl₂, and in an earlier test by 38 in VN."}, "notes": ["The spectrum is that of independent particles, without local fields or spin–orbit coupling. The free electrons' damping isn't calculated, but taken as 0.1 eV. The transitions between bands are smeared by 0.1 eV, and their lifetimes, which would smooth peaks and dips, are left out.", "A reflectance is a flat surface's at normal incidence, and the colour is that of its mirror reflection in daylight. They and ε are means over polarisations. The film is free-standing and has that mean ε, and the sunlight is AM1.5G. The sphere is far smaller than the wavelength, and a value for a range is a mean over photon energy.", "r²SCAN misplaces the f levels of La, so the transitions from or to them are unreliable.", "The lowest plasmon is taken as the first energy at which ε₁ rises through zero with an ε₂ under 2, or under 5 if that zero is sharp. The strongest peak of energy loss can lie far higher."], "values": {"unscreened_plasma_energy_of_free_electrons_eV": 3.52, "polarisation_of_plasmon_and_onset": "none, as they are those of the mean ε", "lowest_plasmon_eV": 7.99, "interband_onset_eV": null, "reflectance_percent": {"450 nm": 57, "550 nm": 63, "633 nm": 54, "650 nm": 53}, "permittivity_at_633_nm": {"ε1": 0.36, "ε2": 21}, "interband_ε2": {"0.5 eV": 40, "0.75 eV": 26, "1 eV": 21, "1.25 eV": 18, "1.5 eV": 20, "2 eV": 22, "3 eV": 7.2, "5 eV": 3.4}, "colour_CIELAB": {"L*": 82, "a*": -5, "b*": 4, "C*": 6}, "sunlight_absorbed_by_an_opaque_piece_percent": 44, "daylight_through_a_10_nm_film_percent": 25, "width_of_hyperbolic_range_eV": 0.0, "absorption_of_a_small_sphere_in_water_um2_per_um3": {"400 to 700 nm": 23, "700 to 1350 nm": 6.4}, "mean_interband_ε2_from_800_to_2500_nm": 24}, "structure": {"cell": {"a": 4.846, "c": 5.123}, "sites": [["La", "1a", 0, 0, 0], ["Y", "2e", 0, 0.5, 0.5], ["Mg", "1c", 0.5, 0.5, 0], ["O", "1b", 0, 0, 0.5]], "relaxed_in": "r²SCAN", "starting_structure": "a calculated one from the Alexandria database"}, "ground_state": {"method": "r²SCAN", "program": "dft", "energy_above_hull_meV_per_atom": 61, "magnetic_order": "none"}, "notes_on_the_results": {"notes": ["The mean ε₁ first rises through zero at 1.12 eV, but with an ε₂ of 20 that is too damped to count as a plasmon. The lowest zero that is sharp, or has little loss, is the plasmon at 7.99 eV. By axis, the lowest plasmons are: none under 8 eV (a zero at 1.16 eV is too damped) across c and 7.28 eV (a zero at 0.92 eV is too damped) along c.", "Up to 8 eV, the mean ε₂ of the transitions between bands has local peaks of 42 at 0.6 eV and 4.6 at 5.7 eV. It is already over 1 at 0.3 eV, the lowest energy that is looked at, so no onset is given. A clear window, in which it stays under 1 just above the plasmon, is looked for only where the plasmon lies under 5 eV.", "At 633 nm, by axis, ε is 1.3 + 21i across c and −1.5 + 21i along c. Depending on the polarisation, it reflects 53% across c and 56% along c, a contrast of 3 points.", "Between 0.5 and 5 eV, a small sphere of it in water absorbs with its most prominent peak at 4.96 eV, where its cross-section for each volume is 105 μm² per μm³ and ε is −1.8 + 3.0i for the polarisation that absorbs most. The sphere's plasmon needs ε₁ near −3.5 and a small ε₂.", "From 5.59 eV to 6.07 eV, ε₁ is negative for one polarisation and positive for another, and that is the widest of several such stretches. But to count as hyperbolic it has to be larger in size than ε₂ in both, and no such range is 0.05 eV wide. Within that stretch it comes nearest at 5.75 eV, where ε is −0.94 + 5.3i across c and 0.60 + 3.4i along c."]}, "run_times": {"this_property": ["r²SCAN single point with independent-particle optics (5 atoms, 490 k-points, 245-point k-mesh for the optics, 83 bands, k·p interpolation between the k-points): 35 s on 4 vCPUs (AMD EPYC)."]}}